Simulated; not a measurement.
{"formula": "Zn2SnSiAs4", "space_group": "I-42m", "property": "Pockels effect", "method": {"name": "r²SCAN perturbation theory for χ⁽²⁾, the Raman tensors, the Born charges and the vibrations at Γ, in a clamped cell at 0 K and at low optical frequency", "program": "The DFT code, with our own scripts for combining those by Veithen, Gonze and Ghosez's formula", "known_error": "The error of these figures isn't known, since our tests against measurement counted no such run."}, "notes": ["The values leave out spin–orbit coupling."], "caution": "Some of these results are doubtful; see the notes after them.", "structure": {"cell": {"a": 5.702, "c": 11.432}, "sites": [["Zn", "4d", 0, 0.5, 0.25], ["Sn", "2a", 0, 0, 0], ["Si", "2b", 0, 0, 0.5], ["As", "8i", 0.2297, 0.2297, 0.3697]], "relaxed_in": "r²SCAN", "starting_structure": "a calculated one from the Alexandria database"}, "values": {"largest_r_pm_per_V": null, "largest_n3r_pm_per_V": null, "largest_n3r_over_the_permittivity_along_the_field_pm_per_V": null}, "ground_state": {"method": "r²SCAN", "program": "dft", "energy_above_hull_meV_per_atom": 15, "magnetic_order": "none"}, "notes_on_the_results": {"notes": ["This run failed a check, so its figures are only in these notes, as calculated, and aren't given as values. In r²SCAN the least direct gap is only 0.40 eV, under our limit of 0.7 eV, below which a response of third order depends strongly on the gap, and may not be converged.", "The electrons' response keeps r²SCAN's own gap, which is about 0.4 eV on its k-mesh, though a mesh can miss the band edges. The cell is clamped, as above its acoustic resonances, so the part that a piezoelectric strain adds is left out.", "r in pm/V, with its electrons' and its ions' parts in brackets, and x, y and z along a, b and c: r₆₃ = +2.01 (+3.47, −1.46), r₄₁ = +1.89 (+3.64, −1.74), and symmetry gives the rest.", "The largest coefficient for any polarisation of the light and direction of the field is 2.24 pm/V, for light polarised at θ = 57° from z and φ = 45° from x, and a field at θ = 51° from z and φ = 45° from x. The clamped permittivity along that field is 14.9.", "Of that coefficient, taken as positive, the electrons give +4.12 pm/V and the ions −1.88. The ions' largest parts come from the vibrations at 357 cm⁻¹ (−0.66 pm/V, with its kinetic energy 81% on Si and 18% on As), 198 cm⁻¹ (−0.45 pm/V, with 73% on Zn and 22% on As) and 231 cm⁻¹ (−0.31 pm/V, with 68% on As and 31% on Sn).", "The electrons' refractive index n at low frequency is 3.631 for light polarised across c and 3.545 along it. A field E changes the refractive index n by −n³rE/2.", "The product n³r reaches 105 pm/V, for about the same light and field as r.", "The ratio of n³r to the clamped permittivity along the field reaches 7.03 pm/V, for about the same light and field as r.", "The remaining notes are on the crystal's structure and ground state.", "In r²SCAN, a gap as narrow as this crystal's is often half the real one, or less."]}, "run_times": {"this_property": ["r²SCAN DFPT Raman tensors and χ⁽²⁾ with their ground state (8 atoms, 4×4×4 k-mesh, 8×8×8 k-mesh for the density and further k-points of its own for the field's response): 8.3 min on 16 vCPUs (AMD EPYC).", "r²SCAN DFPT Γ-point phonons, permittivity and Born charges with their ground state (8 atoms, 200 k-points, further k-points of its own for the field's response): 1.8 min on 16 vCPUs (AMD EPYC).", "Together these used 2.7 vCPU-hours."]}}